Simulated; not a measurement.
{"formula": "Ba3U2O4N3", "space_group": "Immm", "property": "magnetic ground state among collinear orders", "method": {"name": "r²SCAN", "program": "dft", "known_error": "On compounds of Ce, Yb and the actinides in our tests, it told rightly whether a magnet has a net moment or is an antiferromagnet in 29 of 41, and gave moments to 30 of 43 that have no magnetic order. Its competing phases and elements may have used any of our builds. Put on one zero, their energies agreed within 0.13 meV per atom in nine of ten, but about one magnetic run in fifty ended in another state."}, "notes": ["The moments are spins alone, and a site's is that within a sphere whose radius is about 0.4 of its atom's shortest bond.", "The values with spin–orbit coupling rest on a further run, with no atom moved and the spins started along c. All the others leave it out.", "A partly filled 5f shell has several states in r²SCAN, and a calculation can end in one that is up to 0.1 eV per atom above the lowest, with another gap and another ranking of the magnetic orders. In our tests, r²SCAN's volumes for metals with moments on uranium ran from 4% too small to 7% too large. In our tests against measurement, r²SCAN bound U₂N₃ too strongly, by 0.12 to 0.15 eV per atom, though it had UN's formation energy right.", "The moments on uranium are the spins alone, without the orbital moment, which opposes the spin and is usually as large or larger. The real moments on uranium, and their order, may be quite different, and in many such metals they vanish.", "DFT can miss strong correlation in the 5f bands of uranium, so the real states at the Fermi level may be quite different.", "Without a U, r²SCAN can turn an insulating oxide or halide with moments into a metal.", "r²SCAN can give a metal moments that are too large, or that the real one lacks, and can choose the wrong order."], "caution": "Some of these results are doubtful; see the notes after them.", "structure": {"cell": {"a": 4.286, "b": 4.444, "c": 22.119}, "sites": [["Ba", "2a", 0, 0, 0], ["Ba", "4i", 0, 0, 0.1861], ["U", "4i", 0, 0, 0.4029], ["O", "4i", 0, 0, 0.3052], ["O", "4j", 0.5, 0, 0.1002], ["N", "2c", 0.5, 0.5, 0], ["N", "4j", 0.5, 0, 0.4007]], "relaxed_in": "r²SCAN", "starting_structure": "a calculated one from the Alexandria database"}, "values": {"magnetic_order": "antiferromagnetic", "kind_of_order_is_decided_in_this_method": true, "net_moment_μB_per_formula_unit": 0.0, "site_moments_μB": {"U": [0.5, -0.5]}, "with_spin_orbit": {"sizes_of_spin_moments_μB": {"U": 0.44}}, "without_it_on_the_same_k_points": {"sizes_of_spin_moments_μB": {"U": 0.5}}, "list_of_orders": [{"order": "the ground state's order (spins opposed in all of the U–U pairs at 4.29 Å and none at 4.44 Å)", "energy_meV_per_magnetic_atom": -7.5}, {"order": "spins opposed in all of the U–U pairs at 4.29 Å and all at 4.44 Å", "energy_meV_per_magnetic_atom": -6.4}, {"order": "spins opposed in 2/3 of the U–U pairs at 4.29 Å and all at 4.44 Å", "energy_meV_per_magnetic_atom": -5.6}, {"order": "spins opposed in 2/3 of the U–U pairs at 4.29 Å and none at 4.44 Å", "energy_meV_per_magnetic_atom": -3.3}, {"order": "parallel spins", "energy_meV_per_magnetic_atom": 0}]}, "ground_state": {"method": "r²SCAN", "program": "dft", "energy_above_hull_meV_per_atom": 21}, "notes_on_the_results": {"notes": ["By their coarse meshes of k-points, the list's energies can be several meV off.", "Spins are opposed in all of the U–U pairs at 4.29 Å and in none at 4.44 Å. The pairs that O or N bridges at over 140° are U–N–U at 4.29 Å (177 to 180°), all opposed; and U–O–U at 4.44 Å (177°), all parallel.", "This is the lowest state found from 11 collinear starts. The list's distances and energies, per U, are from rougher runs with fewer k-points, on the structure relaxed from parallel spins. With the full k-points, and relaxed only where that promised a gain, this state lies 7.5 meV per U below parallel spins. Relaxing this order promised next to no gain, so its structure is the one to which the parallel start relaxed. The list leaves out further states, from −2.4 up."]}}